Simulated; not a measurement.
{"formula": "Ba3Zn5", "space_group": "C2/m", "property": "electric field gradients and quadrupole couplings", "method": {"name": "r²SCAN", "program": "dft", "known_error": "In our tests on 74 crystals, 83 quadrupole couplings of various elements lay typically 10% from the measured ones, and within 25% four times in five, though small ones can be far off."}, "notes": ["The gradients are for atoms at rest. Vzz is the tensor's principal value of largest size. A coupling is the size of eQVzz/h, for the isotope's tabulated quadrupole moment Q (Stone, IAEA, INDC(NDS)-0833, 2021). A site's number counts its element's sites in the structure's order."], "caution": "Some of these results are doubtful; see the notes after them.", "structure": {"cell": {"a": 6.749, "b": 16.961, "c": 8.106, "beta": 100.8}, "sites": [["Ba", "4g", 0, 0.1641, 0], ["Ba", "4h", 0, 0.2273, 0.5], ["Ba", "4i", 0.1509, 0, 0.705], ["Zn", "4i", 0.3625, 0, 0.1034], ["Zn", "8j", 0.0259, 0.3541, 0.1564], ["Zn", "8j", 0.1515, 0.4199, 0.623]], "relaxed_in": "r²SCAN", "starting_structure": "a calculated one from the Alexandria database"}, "values": {"sites": {"Ba1": {"Vzz_1e21_V_per_m2": 13.1, "asymmetry": 0.36, "isotope": "137Ba", "quadrupole_coupling_size_MHz": 74.9, "highest_NQR_line_MHz": 38.2}, "Ba2": {"Vzz_1e21_V_per_m2": 15.1, "asymmetry": 0.65, "isotope": "137Ba", "quadrupole_coupling_size_MHz": 86.3, "highest_NQR_line_MHz": 46.1}, "Ba3": {"Vzz_1e21_V_per_m2": -11.9, "asymmetry": 0.06, "isotope": "137Ba", "quadrupole_coupling_size_MHz": 68.0, "highest_NQR_line_MHz": 34.0}, "Zn1": {"Vzz_1e21_V_per_m2": 3.69, "asymmetry": 0.4, "Vzz_axis": "at 63° to its shortest bond (to Zn)", "isotope": "67Zn", "quadrupole_coupling_size_MHz": 10.9, "highest_NQR_line_MHz": 3.17}, "Zn2": {"Vzz_1e21_V_per_m2": 4.1, "asymmetry": 0.91, "Vzz_axis": "at 87° to its shortest bond (to Zn)", "isotope": "67Zn", "quadrupole_coupling_size_MHz": 12.1, "highest_NQR_line_MHz": 3.25}, "Zn3": {"Vzz_1e21_V_per_m2": 1.39, "asymmetry": 0.93, "Vzz_axis": "towards a neighbouring Zn", "isotope": "67Zn", "quadrupole_coupling_size_MHz": 4.1, "highest_NQR_line_MHz": 1.1}}}, "ground_state": {"method": "r²SCAN", "program": "dft", "energy_above_hull_meV_per_atom": 82, "magnetic_order": "none"}, "notes_on_the_results": {"notes": ["At Ba1, Ba2 and Ba3, a coarser mesh of k-points may change the gradient by up to a quarter, or by 0.04 × 10²¹ V/m² where it is small.", "Where the asymmetry is near 1, Vzz's sign and axis say little."]}, "run_times": {"this_property": ["r²SCAN single point with electric field gradients, 2 runs (16 atoms): 40 s (240 k-points) and 58 s (450 k-points) on 16 vCPUs (Intel Xeon)."]}}